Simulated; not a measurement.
{"material": "amorphous Ge₀.₉Sc₀.₁O₁.₄₂N₀.₃₅ on 4H-SiC", "family": "amorphous insulators on GaN and silicon carbide", "design": {"channel": "4H-SiC", "host": "Ge", "guest": "Sc", "share": 0.1, "nitrogen": 0.2}, "what": "one periodic stack of amorphous Ge₀.₉Sc₀.₁O₁.₄₂N₀.₃₅ and 4H-SiC(0001), with two interfaces", "formula": "Sc4C120Ge36H24N16O66Si120", "method": "Quenched from the melt with the learned potential PET-MAD, and partly relaxed in r²SCAN with the channel's inner planes held. The barriers use this stack's line-up, HSE06 edges for the channel, and dielectric-dependent PBE0 edges for the vibrating glass. The channel is two mirrored halves, whose backs are capped with hydrogen and face each other across a gap.", "check_against_measurements": {"summary": "Barriers for holes were compared with 18 photoemission values from three groups, mostly of simple oxides on GaN. A change of insulator within one group's values was 0.63 eV off, against 1.03 eV for predicting no change, but among the metal oxides alone it was hardly better than predicting no change. Barriers for electrons failed the same check (1.6 eV off, no better than no change), and oxynitrides, the interface's own dipole and the other properties are unchecked.", "properties": {"barrier for holes": {"bar": "missed, with an error in a change of 0.63 eV, where 0.5 was allowed and predicting no change gives 1.03", "least_change_taken_as_resolved": "0.65 eV"}}, "failed": {"barrier for electrons": "an error in a change of 1.63 eV, against a bar of 0.50 and 1.60 for predicting no change"}}, "known_limit": "Against 12 measured cases on GaN and SiC, ten of this method's conduction edges were within about 0.8 eV, as often high as low. MgO's was about 3 eV too low, and that of an oxide of Al and Ti 1.5 eV too high. So a change in the barrier for electrons between insulators was no better than predicting none.", "caveats": ["By our own rule, a cell is partly crystallised if its cations' strongest Bragg peak is over half a perfect crystal's. Glassy ones have 0.15 to 0.4 of it, and some lie between.", "The hybrid's gaps of these glasses can miss those of real films by about 2 eV either way. Silica's is 9.9 eV against a measured 8.9 (Afanas'ev and Stesmans, 2000), and MgO's barriers on GaN are 2.3 eV for holes and 0.1 for electrons, against a measured 1.2 and 2.8 (Supardan and colleagues, 2019)."], "quench_ps": 13.8, "partly_crystallised": false, "strongest_bragg_peak_of_the_cations": 0.231, "barriers_ev": {"electrons": 0.03, "holes": 1.975}, "r2scan_gap_at_one_k_point_ev": 2.368, "largest_force_left_ev_angstrom": 0.09, "structure_from_learned_potential": {"lattice_angstrom": [[9.228, 5.328, 0.0], [-9.228, 5.328, 0.0], [0.0, 0.0, 47.175]], "sites_fractional": [["Si", 0.0005, 0.5072, 0.5796], ["Si", 0.1726, 0.8434, 0.5814], ["Si", 0.9985, 0.003, 0.5821], ["Si", 0.1641, 0.3425, 0.5824], ["Si", 0.3391, 0.6818, 0.5836], ["Si", 0.3367, 0.1753, 0.5812], ["Si", 0.4973, 0.5035, 0.5804], ["Si", 0.6658, 0.8368, 0.5791], ["Si", 0.5056, 0.0125, 0.5774], ["Si", 0.6654, 0.3385, 0.5799], ["Si", 0.8335, 0.6729, 0.5815], ["Si", 0.8317, 0.1701, 0.5823], ["C", 0.1707, 0.6754, 0.5685], ["C", 0.3349, 0.0084, 0.5666], ["C", 0.1662, 0.173, 0.5696], ["C", 0.3317, 0.5086, 0.569], ["C", 0.5016, 0.8409, 0.5667], ["C", 0.4991, 0.3388, 0.5668], ["C", 0.6657, 0.6688, 0.5673], ["C", 0.8344, 0.0047, 0.5681], ["C", 0.672, 0.1753, 0.5663], ["C", 0.8329, 0.5066, 0.5677], ["C", 0.0026, 0.8389, 0.5684], ["C", 0.998, 0.3365, 0.5677], ["Si", 0.1681, 0.6684, 0.528], ["Si", 0.333, 0.0013, 0.5271], ["Si", 0.1664, 0.1678, 0.5284], ["Si", 0.3325, 0.5018, 0.5283], ["Si", 0.4997, 0.8338, 0.5272], ["Si", 0.4995, 0.3341, 0.5273], ["Si", 0.6665, 0.6665, 0.5275], ["Si", 0.8339, 0.0013, 0.5278], ["Si", 0.6684, 0.1683, 0.527], ["Si", 0.8331, 0.5013, 0.5276], ["Si", 0.0006, 0.8342, 0.528], ["Si", 0.9994, 0.3332, 0.5278], ["C", 0.1667, 0.5, 0.5143], ["C", 0.3333, 0.8333, 0.5143], ["C", 0.1667, 1.0, 0.5143], ["C", 0.3333, 0.3333, 0.5143], ["C", 0.5, 0.6667, 0.5143], ["C", 0.5, 0.1667, 0.5143], ["C", 0.6667, 0.5, 0.5143], ["C", 0.8333, 0.8333, 0.5143], ["C", 0.6667, 1.0, 0.5143], ["C", 0.8333, 0.3333, 0.5143], ["C", 0.0, 0.6667, 0.5143], ["C", 0.0, 0.1667, 0.5143], ["Si", 0.1667, 0.5, 0.4742], ["Si", 0.3333, 0.8333, 0.4742], ["Si", 0.1667, 1.0, 0.4742], ["Si", 0.3333, 0.3333, 0.4742], ["Si", 0.5, 0.6667, 0.4742], ["Si", 0.5, 0.1667, 0.4742], ["Si", 0.6667, 0.5, 0.4742], ["Si", 0.8333, 0.8333, 0.4742], ["Si", 0.6667, 1.0, 0.4742], ["Si", 0.8333, 0.3333, 0.4742], ["Si", 0.0, 0.6667, 0.4742], ["Si", 0.0, 0.1667, 0.4742], ["C", 0.1667, 0.6667, 0.4608], ["C", 0.3333, 0.0, 0.4608], ["C", 0.1667, 0.1667, 0.4608], ["C", 0.3333, 0.5, 0.4608], ["C", 0.5, 0.8333, 0.4608], ["C", 0.5, 0.3333, 0.4608], ["C", 0.6667, 0.6667, 0.4608], ["C", 0.8333, 0.0, 0.4608], ["C", 0.6667, 0.1667, 0.4608], ["C", 0.8333, 0.5, 0.4608], ["C", 0.0, 0.8333, 0.4608], ["C", 0.0, 0.3333, 0.4608], ["Si", 0.1667, 0.6667, 0.4208], ["Si", 0.3333, 0.0, 0.4208], ["Si", 0.1667, 0.1667, 0.4208], ["Si", 0.3333, 0.5, 0.4208], ["Si", 0.5, 0.8333, 0.4208], ["Si", 0.5, 0.3333, 0.4208], ["Si", 0.6667, 0.6667, 0.4208], ["Si", 0.8333, 0.0, 0.4208], ["Si", 0.6667, 0.1667, 0.4208], ["Si", 0.8333, 0.5, 0.4208], ["Si", 0.0, 0.8333, 0.4208], ["Si", 0.0, 0.3333, 0.4208], ["C", 1.0, 0.5, 0.4076], ["C", 0.1667, 0.8333, 0.4076], ["C", 0.0, 0.0, 0.4076], ["C", 0.1667, 0.3333, 0.4076], ["C", 0.3333, 0.6667, 0.4076], ["C", 0.3333, 0.1667, 0.4076], ["C", 0.5, 0.5, 0.4076], ["C", 0.6667, 0.8333, 0.4076], ["C", 0.5, 1.0, 0.4076], ["C", 0.6667, 0.3333, 0.4076], ["C", 0.8333, 0.6667, 0.4076], ["C", 0.8333, 0.1667, 0.4076], ["Si", 1.0, 0.5, 0.3674], ["Si", 0.1667, 0.8333, 0.3674], ["Si", 0.0, 0.0, 0.3674], ["Si", 0.1667, 0.3333, 0.3674], ["Si", 0.3333, 0.6667, 0.3674], ["Si", 0.3333, 0.1667, 0.3674], ["Si", 0.5, 0.5, 0.3674], ["Si", 0.6667, 0.8333, 0.3674], ["Si", 0.5, 1.0, 0.3674], ["Si", 0.6667, 0.3333, 0.3674], ["Si", 0.8333, 0.6667, 0.3674], ["Si", 0.8333, 0.1667, 0.3674], ["C", 0.1667, 0.6667, 0.354], ["C", 0.3333, 0.0, 0.354], ["C", 0.1667, 0.1667, 0.354], ["C", 0.3333, 0.5, 0.354], ["C", 0.5, 0.8333, 0.354], ["C", 0.5, 0.3333, 0.354], ["C", 0.6667, 0.6667, 0.354], ["C", 0.8333, 0.0, 0.354], ["C", 0.6667, 0.1667, 0.354], ["C", 0.8333, 0.5, 0.354], ["C", 0.0, 0.8333, 0.354], ["C", 0.0, 0.3333, 0.354], ["H", 0.1667, 0.6667, 0.3314], ["H", 0.3333, 0.0, 0.3314], ["H", 0.1667, 0.1667, 0.3314], ["H", 0.3333, 0.5, 0.3314], ["H", 0.5, 0.8333, 0.3314], ["H", 0.5, 0.3333, 0.3314], ["H", 0.6667, 0.6667, 0.3314], ["H", 0.8333, 0.0, 0.3314], ["H", 0.6667, 0.1667, 0.3314], ["H", 0.8333, 0.5, 0.3314], ["H", 0.0, 0.8333, 0.3314], ["H", 0.0, 0.3333, 0.3314], ["Si", 0.0039, 0.5011, 0.9996], ["Si", 0.1684, 0.8305, 0.9996], ["Si", 0.9998, 1.0, 0.0001], ["Si", 0.1632, 0.3371, 0.9978], ["Si", 0.3384, 0.6742, 0.0002], ["Si", 0.3307, 0.1618, 0.0007], ["Si", 0.5009, 0.4937, 0.998], ["Si", 0.6673, 0.8328, 0.0008], ["Si", 0.5052, 0.0036, 0.0005], ["Si", 0.6677, 0.3316, 0.9993], ["Si", 0.8342, 0.6671, 0.9999], ["Si", 0.833, 0.1649, 0.0016], ["C", 0.1688, 0.6672, 0.0138], ["C", 0.3337, 0.9974, 0.0132], ["C", 0.1659, 0.1693, 0.0121], ["C", 0.3357, 0.5015, 0.011], ["C", 0.5043, 0.8369, 0.014], ["C", 0.4996, 0.3298, 0.0129], ["C", 0.6651, 0.6631, 0.0129], ["C", 0.8345, 0.9987, 0.0141], ["C", 0.6688, 0.169, 0.0143], ["C", 0.8346, 0.5005, 0.0122], ["C", 0.0026, 0.8337, 0.0129], ["C", 0.9997, 0.3336, 0.0136], ["Si", 0.1669, 0.6669, 0.0534], ["Si", 0.3333, 0.9993, 0.0533], ["Si", 0.1662, 0.1675, 0.0528], ["Si", 0.3339, 0.5001, 0.0524], ["Si", 0.5009, 0.8341, 0.0536], ["Si", 0.5002, 0.333, 0.0531], ["Si", 0.6659, 0.6655, 0.0531], ["Si", 0.8336, 0.9997, 0.0537], ["Si", 0.6669, 0.1674, 0.0537], ["Si", 0.8335, 0.5, 0.0529], ["Si", 0.0006, 0.8333, 0.0532], ["Si", 0.0003, 0.3337, 0.0533], ["C", 0.1667, 0.5, 0.0666], ["C", 0.3333, 0.8333, 0.0666], ["C", 0.1667, 1.0, 0.0666], ["C", 0.3333, 0.3333, 0.0666], ["C", 0.5, 0.6667, 0.0666], ["C", 0.5, 0.1667, 0.0666], ["C", 0.6667, 0.5, 0.0666], ["C", 0.8333, 0.8333, 0.0666], ["C", 0.6667, 1.0, 0.0666], ["C", 0.8333, 0.3333, 0.0666], ["C", 0.0, 0.6667, 0.0666], ["C", 0.0, 0.1667, 0.0666], ["Si", 0.1667, 0.5, 0.1067], ["Si", 0.3333, 0.8333, 0.1067], ["Si", 0.1667, 1.0, 0.1067], ["Si", 0.3333, 0.3333, 0.1067], ["Si", 0.5, 0.6667, 0.1067], ["Si", 0.5, 0.1667, 0.1067], ["Si", 0.6667, 0.5, 0.1067], ["Si", 0.8333, 0.8333, 0.1067], ["Si", 0.6667, 1.0, 0.1067], ["Si", 0.8333, 0.3333, 0.1067], ["Si", 0.0, 0.6667, 0.1067], ["Si", 0.0, 0.1667, 0.1067], ["C", 0.1667, 0.6667, 0.1201], ["C", 0.3333, 0.0, 0.1201], ["C", 0.1667, 0.1667, 0.1201], ["C", 0.3333, 0.5, 0.1201], ["C", 0.5, 0.8333, 0.1201], ["C", 0.5, 0.3333, 0.1201], ["C", 0.6667, 0.6667, 0.1201], ["C", 0.8333, 0.0, 0.1201], ["C", 0.6667, 0.1667, 0.1201], ["C", 0.8333, 0.5, 0.1201], ["C", 0.0, 0.8333, 0.1201], ["C", 0.0, 0.3333, 0.1201], ["Si", 0.1667, 0.6667, 0.1601], ["Si", 0.3333, 0.0, 0.1601], ["Si", 0.1667, 0.1667, 0.1601], ["Si", 0.3333, 0.5, 0.1601], ["Si", 0.5, 0.8333, 0.1601], ["Si", 0.5, 0.3333, 0.1601], ["Si", 0.6667, 0.6667, 0.1601], ["Si", 0.8333, 0.0, 0.1601], ["Si", 0.6667, 0.1667, 0.1601], ["Si", 0.8333, 0.5, 0.1601], ["Si", 0.0, 0.8333, 0.1601], ["Si", 0.0, 0.3333, 0.1601], ["C", 1.0, 0.5, 0.1733], ["C", 0.1667, 0.8333, 0.1733], ["C", 0.0, 0.0, 0.1733], ["C", 0.1667, 0.3333, 0.1733], ["C", 0.3333, 0.6667, 0.1733], ["C", 0.3333, 0.1667, 0.1733], ["C", 0.5, 0.5, 0.1733], ["C", 0.6667, 0.8333, 0.1733], ["C", 0.5, 1.0, 0.1733], ["C", 0.6667, 0.3333, 0.1733], ["C", 0.8333, 0.6667, 0.1733], ["C", 0.8333, 0.1667, 0.1733], ["Si", 1.0, 0.5, 0.2135], ["Si", 0.1667, 0.8333, 0.2135], ["Si", 0.0, 0.0, 0.2135], ["Si", 0.1667, 0.3333, 0.2135], ["Si", 0.3333, 0.6667, 0.2135], ["Si", 0.3333, 0.1667, 0.2135], ["Si", 0.5, 0.5, 0.2135], ["Si", 0.6667, 0.8333, 0.2135], ["Si", 0.5, 1.0, 0.2135], ["Si", 0.6667, 0.3333, 0.2135], ["Si", 0.8333, 0.6667, 0.2135], ["Si", 0.8333, 0.1667, 0.2135], ["C", 0.1667, 0.6667, 0.2269], ["C", 0.3333, 0.0, 0.2269], ["C", 0.1667, 0.1667, 0.2269], ["C", 0.3333, 0.5, 0.2269], ["C", 0.5, 0.8333, 0.2269], ["C", 0.5, 0.3333, 0.2269], ["C", 0.6667, 0.6667, 0.2269], ["C", 0.8333, 0.0, 0.2269], ["C", 0.6667, 0.1667, 0.2269], ["C", 0.8333, 0.5, 0.2269], ["C", 0.0, 0.8333, 0.2269], ["C", 0.0, 0.3333, 0.2269], ["H", 0.1667, 0.6667, 0.2495], ["H", 0.3333, 0.0, 0.2495], ["H", 0.1667, 0.1667, 0.2495], ["H", 0.3333, 0.5, 0.2495], ["H", 0.5, 0.8333, 0.2495], ["H", 0.5, 0.3333, 0.2495], ["H", 0.6667, 0.6667, 0.2495], ["H", 0.8333, 0.0, 0.2495], ["H", 0.6667, 0.1667, 0.2495], ["H", 0.8333, 0.5, 0.2495], ["H", 0.0, 0.8333, 0.2495], ["H", 0.0, 0.3333, 0.2495], ["O", 0.6883, 0.869, 0.7918], ["O", 0.0013, 0.505, 0.6138], ["Ge", 0.3183, 0.5319, 0.8963], ["O", 0.4552, 0.2061, 0.9184], ["N", 0.4098, 0.5795, 0.7694], ["Ge", 0.4182, 0.5797, 0.7291], ["Ge", 0.1207, 0.1705, 0.8941], ["O", 0.3302, 0.9195, 0.9208], ["O", 0.2474, 0.2686, 0.665], ["O", 0.5207, 0.3627, 0.6597], ["Ge", 0.1073, 0.4561, 0.8387], ["N", 0.6678, 0.2191, 0.6641], ["O", 0.4208, 0.7524, 0.8204], ["O", 0.159, 0.0523, 0.914], ["Ge", 0.4064, 0.424, 0.6479], ["Ge", 0.8307, 0.8349, 0.9513], ["Ge", 0.2605, 0.7506, 0.9411], ["Ge", 0.0285, 0.9983, 0.7269], ["O", 0.1477, 0.3449, 0.9635], ["O", 0.3458, 0.1857, 0.6162], ["N", 0.3683, 0.7232, 0.6201], ["O", 0.6488, 0.0993, 0.9139], ["N", 0.2005, 0.5912, 0.9184], ["O", 0.3197, 0.1523, 0.9661], ["O", 0.2553, 0.084, 0.8133], ["O", 0.6471, 0.3367, 0.7468], ["Ge", 0.3272, 0.2285, 0.8376], ["N", 0.8019, 0.1607, 0.7576], ["Ge", 0.6824, 0.1637, 0.9486], ["O", 0.887, 0.8361, 0.714], ["O", 0.8471, 0.3035, 0.7147], ["N", 0.4898, 0.9037, 0.7676], ["Sc", 0.1833, 0.0392, 0.6475], ["O", 0.7832, 0.5062, 0.6965], ["Ge", 0.6966, 0.5223, 0.727], ["O", 0.9956, 0.99, 0.6175], ["O", 0.8079, 0.8171, 0.9149], ["O", 0.515, 0.0371, 0.612], ["O", 0.6715, 0.8361, 0.6134], ["O", 0.4015, 0.3913, 0.8175], ["O", 0.9833, 0.4182, 0.6655], ["Ge", 0.8161, 0.3685, 0.6832], ["O", 0.3544, 0.7067, 0.9663], ["Ge", 0.8354, 0.1309, 0.717], ["Ge", 0.5563, 0.4388, 0.8731], ["Ge", 0.6605, 0.2602, 0.8347], ["N", 0.6887, 0.9337, 0.7186], ["O", 0.7854, 0.6199, 0.7567], ["N", 0.1027, 0.6223, 0.83], ["O", 0.911, 0.7275, 0.8106], ["Ge", 0.8694, 0.8217, 0.6406], ["O", 0.2684, 0.4201, 0.7164], ["O", 0.5057, 0.4719, 0.9631], ["Sc", 0.8461, 0.2032, 0.8884], ["Ge", 0.0749, 0.4238, 0.9388], ["O", 0.248, 0.2685, 0.7673], ["O", 0.663, 0.6286, 0.864], ["O", 0.3839, 0.4207, 0.8773], ["Ge", 0.4866, 0.7545, 0.7869], ["O", 0.175, 0.1666, 0.859], ["O", 0.8338, 0.682, 0.6161], ["O", 0.4946, 0.6769, 0.9068], ["O", 0.9859, 0.9865, 0.965], ["Ge", 0.5117, 0.9018, 0.729], ["Sc", 0.8471, 0.7936, 0.7792], ["Ge", 0.6714, 0.035, 0.7824], ["Ge", 0.9281, 0.5773, 0.8143], ["O", 0.267, 0.5769, 0.8613], ["N", 0.8396, 0.1796, 0.6194], ["N", 0.6658, 0.3186, 0.9623], ["O", 0.3737, 0.0343, 0.6553], ["O", 0.8508, 0.1069, 0.6768], ["N", 0.5008, 0.261, 0.8547], ["O", 0.1763, 0.8292, 0.964], ["Ge", 0.3025, 0.4148, 0.7903], ["O", 0.7831, 0.4482, 0.836], ["O", 0.3614, 0.0875, 0.761], ["O", 0.3533, 0.8995, 0.8621], ["O", 0.5202, 0.0192, 0.966], ["O", 0.0188, 0.8681, 0.6618], ["O", 0.3892, 0.7224, 0.718], ["Ge", 0.6553, 0.6695, 0.9007], ["O", 0.5484, 0.9138, 0.6557], ["O", 0.6779, 0.8332, 0.966], ["O", 0.8328, 0.6807, 0.965], ["N", 0.5941, 0.6148, 0.7164], ["Ge", 0.3756, 0.8927, 0.6328], ["N", 0.6624, 0.19, 0.8], ["Ge", 0.2172, 0.0943, 0.7776], ["O", 0.4872, 0.5079, 0.615], ["Ge", 0.9922, 0.3562, 0.6318], ["O", 0.4216, 0.5805, 0.6628], ["O", 0.653, 0.3338, 0.6138], ["O", 0.917, 0.4761, 0.7829], ["Ge", 0.2704, 0.2686, 0.703], ["O", 0.9685, 0.3223, 0.8561], ["O", 0.9365, 0.0877, 0.8936], ["Ge", 0.2864, 0.7442, 0.8432], ["Ge", 0.5383, 0.7438, 0.6419], ["O", 0.4463, 0.304, 0.7149], ["O", 0.6678, 0.1465, 0.8607], ["O", 0.1512, 0.3536, 0.6177], ["Ge", 0.7231, 0.0914, 0.652], ["O", 0.149, 0.3956, 0.8075], ["N", 0.64, 0.4905, 0.9091], ["O", 0.2019, 0.8678, 0.6163], ["O", 0.191, 0.0763, 0.7058], ["Ge", 0.4766, 0.1799, 0.7338], ["Ge", 0.7166, 0.7967, 0.7003], ["Ge", 0.5309, 0.2245, 0.6412], ["O", 0.5017, 0.0523, 0.7155], ["Ge", 0.7792, 0.3112, 0.7701], ["O", 0.9062, 0.326, 0.9226], ["Ge", 0.5665, 0.378, 0.9399], ["Ge", 0.2956, 0.0578, 0.9347], ["N", 0.0451, 0.9615, 0.7636], ["Sc", 0.4881, 0.0681, 0.8863], ["O", 0.1748, 0.3491, 0.9084], ["O", 0.0243, 0.5151, 0.9655], ["O", 0.0107, 0.1521, 0.7214], ["O", 0.8208, 0.1546, 0.9671], ["N", 0.7113, 0.7781, 0.6619]]}, "structure_after_r2scan": {"lattice_angstrom": [[9.228, 5.328, 0.0], [-9.228, 5.328, 0.0], [0.0, 0.0, 47.175]], "sites_fractional": [["Si", 0.9991, 0.5029, 0.5802], ["Si", 0.1711, 0.839, 0.5812], ["Si", 0.9968, 0.9984, 0.5818], ["Si", 0.1633, 0.3379, 0.5824], ["Si", 0.3373, 0.6764, 0.5832], ["Si", 0.3358, 0.1718, 0.581], ["Si", 0.4967, 0.5, 0.5805], ["Si", 0.6652, 0.8332, 0.5794], ["Si", 0.5045, 0.0086, 0.5776], ["Si", 0.6643, 0.3346, 0.5803], ["Si", 0.8328, 0.6689, 0.5812], ["Si", 0.8302, 0.1655, 0.5822], ["C", 0.1685, 0.6708, 0.5686], ["C", 0.3342, 0.0049, 0.5668], ["C", 0.165, 0.1693, 0.5696], ["C", 0.331, 0.5042, 0.569], ["C", 0.5009, 0.8375, 0.5668], ["C", 0.4988, 0.336, 0.567], ["C", 0.6648, 0.6658, 0.5674], ["C", 0.8329, 0.001, 0.568], ["C", 0.6706, 0.1719, 0.5665], ["C", 0.8322, 0.5026, 0.5679], ["C", 0.0017, 0.8354, 0.5681], ["C", 0.9973, 0.3334, 0.5679], ["Si", 0.1676, 0.6676, 0.528], ["Si", 0.333, 0.0009, 0.5272], ["Si", 0.1662, 0.1671, 0.5283], ["Si", 0.3324, 0.501, 0.5282], ["Si", 0.4998, 0.8334, 0.5272], ["Si", 0.4996, 0.3337, 0.5274], ["Si", 0.6662, 0.6659, 0.5275], ["Si", 0.8334, 0.0005, 0.5278], ["Si", 0.6681, 0.1678, 0.5271], ["Si", 0.8328, 0.5004, 0.5277], ["Si", 0.0005, 0.8335, 0.5279], ["Si", 0.9992, 0.3326, 0.5278], ["C", 0.1667, 0.5, 0.5143], ["C", 0.3333, 0.8333, 0.5143], ["C", 0.1667, 1.0, 0.5143], ["C", 0.3333, 0.3333, 0.5143], ["C", 0.5, 0.6667, 0.5143], ["C", 0.5, 0.1667, 0.5143], ["C", 0.6667, 0.5, 0.5143], ["C", 0.8333, 0.8333, 0.5143], ["C", 0.6667, 1.0, 0.5143], ["C", 0.8333, 0.3333, 0.5143], ["C", 0.0, 0.6667, 0.5143], ["C", 0.0, 0.1667, 0.5143], ["Si", 0.1667, 0.5, 0.4742], ["Si", 0.3333, 0.8333, 0.4742], ["Si", 0.1667, 1.0, 0.4742], ["Si", 0.3333, 0.3333, 0.4742], ["Si", 0.5, 0.6667, 0.4742], ["Si", 0.5, 0.1667, 0.4742], ["Si", 0.6667, 0.5, 0.4742], ["Si", 0.8333, 0.8333, 0.4742], ["Si", 0.6667, 1.0, 0.4742], ["Si", 0.8333, 0.3333, 0.4742], ["Si", 0.0, 0.6667, 0.4742], ["Si", 0.0, 0.1667, 0.4742], ["C", 0.1667, 0.6667, 0.4608], ["C", 0.3333, 0.0, 0.4608], ["C", 0.1667, 0.1667, 0.4608], ["C", 0.3333, 0.5, 0.4608], ["C", 0.5, 0.8333, 0.4608], ["C", 0.5, 0.3333, 0.4608], ["C", 0.6667, 0.6667, 0.4608], ["C", 0.8333, 0.0, 0.4608], ["C", 0.6667, 0.1667, 0.4608], ["C", 0.8333, 0.5, 0.4608], ["C", 0.0, 0.8333, 0.4608], ["C", 0.0, 0.3333, 0.4608], ["Si", 0.1667, 0.6667, 0.4208], ["Si", 0.3333, 0.0, 0.4208], ["Si", 0.1667, 0.1667, 0.4208], ["Si", 0.3333, 0.5, 0.4208], ["Si", 0.5, 0.8333, 0.4208], ["Si", 0.5, 0.3333, 0.4208], ["Si", 0.6667, 0.6667, 0.4208], ["Si", 0.8333, 0.0, 0.4208], ["Si", 0.6667, 0.1667, 0.4208], ["Si", 0.8333, 0.5, 0.4208], ["Si", 0.0, 0.8333, 0.4208], ["Si", 0.0, 0.3333, 0.4208], ["C", 1.0, 0.5, 0.4076], ["C", 0.1667, 0.8333, 0.4076], ["C", 0.0, 0.0, 0.4076], ["C", 0.1667, 0.3333, 0.4076], ["C", 0.3333, 0.6667, 0.4076], ["C", 0.3333, 0.1667, 0.4076], ["C", 0.5, 0.5, 0.4076], ["C", 0.6667, 0.8333, 0.4076], ["C", 0.5, 1.0, 0.4076], ["C", 0.6667, 0.3333, 0.4076], ["C", 0.8333, 0.6667, 0.4076], ["C", 0.8333, 0.1667, 0.4076], ["Si", 1.0, 0.5, 0.3674], ["Si", 0.1667, 0.8333, 0.3674], ["Si", 0.0, 0.0, 0.3674], ["Si", 0.1667, 0.3333, 0.3674], ["Si", 0.3333, 0.6667, 0.3674], ["Si", 0.3333, 0.1667, 0.3674], ["Si", 0.5, 0.5, 0.3674], ["Si", 0.6667, 0.8333, 0.3674], ["Si", 0.5, 1.0, 0.3674], ["Si", 0.6667, 0.3333, 0.3674], ["Si", 0.8333, 0.6667, 0.3674], ["Si", 0.8333, 0.1667, 0.3674], ["C", 0.1667, 0.6667, 0.354], ["C", 0.3333, 0.0, 0.354], ["C", 0.1667, 0.1667, 0.354], ["C", 0.3333, 0.5, 0.354], ["C", 0.5, 0.8333, 0.354], ["C", 0.5, 0.3333, 0.354], ["C", 0.6667, 0.6667, 0.354], ["C", 0.8333, 0.0, 0.354], ["C", 0.6667, 0.1667, 0.354], ["C", 0.8333, 0.5, 0.354], ["C", 0.0, 0.8333, 0.354], ["C", 0.0, 0.3333, 0.354], ["H", 0.1667, 0.6667, 0.3314], ["H", 0.3333, 0.0, 0.3314], ["H", 0.1667, 0.1667, 0.3314], ["H", 0.3333, 0.5, 0.3314], ["H", 0.5, 0.8333, 0.3314], ["H", 0.5, 0.3333, 0.3314], ["H", 0.6667, 0.6667, 0.3314], ["H", 0.8333, 0.0, 0.3314], ["H", 0.6667, 0.1667, 0.3314], ["H", 0.8333, 0.5, 0.3314], ["H", 0.0, 0.8333, 0.3314], ["H", 0.0, 0.3333, 0.3314], ["Si", 0.0031, 0.4981, 0.9994], ["Si", 0.1684, 0.83, 0.9997], ["Si", 0.9967, 0.9956, 0.9998], ["Si", 0.1612, 0.3314, 0.9985], ["Si", 0.337, 0.6688, 0.0006], ["Si", 0.3299, 0.1595, 0.0008], ["Si", 0.4986, 0.4891, 0.998], ["Si", 0.666, 0.8292, 0.0006], ["Si", 0.5019, 0.9984, 0.0012], ["Si", 0.6658, 0.3266, 0.9995], ["Si", 0.8327, 0.6633, 0.9999], ["Si", 0.831, 0.1612, 0.0018], ["C", 0.1676, 0.6651, 0.0133], ["C", 0.3324, 0.9953, 0.0136], ["C", 0.1642, 0.1647, 0.0121], ["C", 0.3337, 0.4971, 0.0113], ["C", 0.5025, 0.8325, 0.014], ["C", 0.4986, 0.3267, 0.0131], ["C", 0.6635, 0.6597, 0.0128], ["C", 0.8329, 0.9958, 0.0141], ["C", 0.6667, 0.1645, 0.0146], ["C", 0.8336, 0.4969, 0.0119], ["C", 0.0015, 0.8307, 0.0128], ["C", 0.9979, 0.3306, 0.0136], ["Si", 0.1666, 0.6666, 0.0533], ["Si", 0.333, 0.9989, 0.0535], ["Si", 0.1657, 0.1665, 0.0528], ["Si", 0.3337, 0.4993, 0.0525], ["Si", 0.5009, 0.8334, 0.0537], ["Si", 0.5, 0.3324, 0.0531], ["Si", 0.6654, 0.6649, 0.053], ["Si", 0.8333, 0.9992, 0.0537], ["Si", 0.6666, 0.1666, 0.0539], ["Si", 0.8333, 0.4993, 0.0528], ["Si", 0.0006, 0.833, 0.0531], ["Si", 0.9997, 0.3331, 0.0533], ["C", 0.1667, 0.5, 0.0666], ["C", 0.3333, 0.8333, 0.0666], ["C", 0.1667, 1.0, 0.0666], ["C", 0.3333, 0.3333, 0.0666], ["C", 0.5, 0.6667, 0.0666], ["C", 0.5, 0.1667, 0.0666], ["C", 0.6667, 0.5, 0.0666], ["C", 0.8333, 0.8333, 0.0666], ["C", 0.6667, 1.0, 0.0666], ["C", 0.8333, 0.3333, 0.0666], ["C", 0.0, 0.6667, 0.0666], ["C", 0.0, 0.1667, 0.0666], ["Si", 0.1667, 0.5, 0.1067], ["Si", 0.3333, 0.8333, 0.1067], ["Si", 0.1667, 1.0, 0.1067], ["Si", 0.3333, 0.3333, 0.1067], ["Si", 0.5, 0.6667, 0.1067], ["Si", 0.5, 0.1667, 0.1067], ["Si", 0.6667, 0.5, 0.1067], ["Si", 0.8333, 0.8333, 0.1067], ["Si", 0.6667, 1.0, 0.1067], ["Si", 0.8333, 0.3333, 0.1067], ["Si", 0.0, 0.6667, 0.1067], ["Si", 0.0, 0.1667, 0.1067], ["C", 0.1667, 0.6667, 0.1201], ["C", 0.3333, 0.0, 0.1201], ["C", 0.1667, 0.1667, 0.1201], ["C", 0.3333, 0.5, 0.1201], ["C", 0.5, 0.8333, 0.1201], ["C", 0.5, 0.3333, 0.1201], ["C", 0.6667, 0.6667, 0.1201], ["C", 0.8333, 0.0, 0.1201], ["C", 0.6667, 0.1667, 0.1201], ["C", 0.8333, 0.5, 0.1201], ["C", 0.0, 0.8333, 0.1201], ["C", 0.0, 0.3333, 0.1201], ["Si", 0.1667, 0.6667, 0.1601], ["Si", 0.3333, 0.0, 0.1601], ["Si", 0.1667, 0.1667, 0.1601], ["Si", 0.3333, 0.5, 0.1601], ["Si", 0.5, 0.8333, 0.1601], ["Si", 0.5, 0.3333, 0.1601], ["Si", 0.6667, 0.6667, 0.1601], ["Si", 0.8333, 0.0, 0.1601], ["Si", 0.6667, 0.1667, 0.1601], ["Si", 0.8333, 0.5, 0.1601], ["Si", 0.0, 0.8333, 0.1601], ["Si", 0.0, 0.3333, 0.1601], ["C", 1.0, 0.5, 0.1733], ["C", 0.1667, 0.8333, 0.1733], ["C", 0.0, 0.0, 0.1733], ["C", 0.1667, 0.3333, 0.1733], ["C", 0.3333, 0.6667, 0.1733], ["C", 0.3333, 0.1667, 0.1733], ["C", 0.5, 0.5, 0.1733], ["C", 0.6667, 0.8333, 0.1733], ["C", 0.5, 1.0, 0.1733], ["C", 0.6667, 0.3333, 0.1733], ["C", 0.8333, 0.6667, 0.1733], ["C", 0.8333, 0.1667, 0.1733], ["Si", 1.0, 0.5, 0.2135], ["Si", 0.1667, 0.8333, 0.2135], ["Si", 0.0, 0.0, 0.2135], ["Si", 0.1667, 0.3333, 0.2135], ["Si", 0.3333, 0.6667, 0.2135], ["Si", 0.3333, 0.1667, 0.2135], ["Si", 0.5, 0.5, 0.2135], ["Si", 0.6667, 0.8333, 0.2135], ["Si", 0.5, 1.0, 0.2135], ["Si", 0.6667, 0.3333, 0.2135], ["Si", 0.8333, 0.6667, 0.2135], ["Si", 0.8333, 0.1667, 0.2135], ["C", 0.1667, 0.6667, 0.2269], ["C", 0.3333, 0.0, 0.2269], ["C", 0.1667, 0.1667, 0.2269], ["C", 0.3333, 0.5, 0.2269], ["C", 0.5, 0.8333, 0.2269], ["C", 0.5, 0.3333, 0.2269], ["C", 0.6667, 0.6667, 0.2269], ["C", 0.8333, 0.0, 0.2269], ["C", 0.6667, 0.1667, 0.2269], ["C", 0.8333, 0.5, 0.2269], ["C", 0.0, 0.8333, 0.2269], ["C", 0.0, 0.3333, 0.2269], ["H", 0.1667, 0.6667, 0.2495], ["H", 0.3333, 0.0, 0.2495], ["H", 0.1667, 0.1667, 0.2495], ["H", 0.3333, 0.5, 0.2495], ["H", 0.5, 0.8333, 0.2495], ["H", 0.5, 0.3333, 0.2495], ["H", 0.6667, 0.6667, 0.2495], ["H", 0.8333, 0.0, 0.2495], ["H", 0.6667, 0.1667, 0.2495], ["H", 0.8333, 0.5, 0.2495], ["H", 0.0, 0.8333, 0.2495], ["H", 0.0, 0.3333, 0.2495], ["O", 0.6763, 0.8289, 0.7927], ["O", 0.9994, 0.4964, 0.6146], ["Ge", 0.3108, 0.4954, 0.8958], ["O", 0.4427, 0.1694, 0.9199], ["N", 0.4007, 0.5387, 0.7698], ["Ge", 0.407, 0.5427, 0.7295], ["Ge", 0.1163, 0.134, 0.897], ["O", 0.3292, 0.8898, 0.9202], ["O", 0.2432, 0.2421, 0.6654], ["O", 0.5176, 0.3524, 0.66], ["Ge", 0.0984, 0.416, 0.8387], ["N", 0.6626, 0.2018, 0.6644], ["O", 0.4086, 0.7075, 0.8212], ["O", 0.1487, 0.0132, 0.9173], ["Ge", 0.3979, 0.4063, 0.6476], ["Ge", 0.8257, 0.8248, 0.9507], ["Ge", 0.2579, 0.7245, 0.9399], ["Ge", 0.0167, 0.9613, 0.7274], ["O", 0.1418, 0.3299, 0.9642], ["O", 0.3444, 0.1814, 0.6161], ["N", 0.3654, 0.714, 0.62], ["O", 0.6453, 0.0816, 0.9151], ["N", 0.2, 0.5629, 0.9185], ["O", 0.3239, 0.148, 0.966], ["O", 0.2363, 0.0445, 0.8145], ["O", 0.6347, 0.2947, 0.7479], ["Ge", 0.3151, 0.1897, 0.839], ["N", 0.7853, 0.1184, 0.7574], ["Ge", 0.6718, 0.1493, 0.9493], ["O", 0.8733, 0.7974, 0.7148], ["O", 0.8384, 0.2694, 0.7154], ["N", 0.4783, 0.8622, 0.7682], ["Sc", 0.1776, 0.0222, 0.645], ["O", 0.7811, 0.4789, 0.6992], ["Ge", 0.6781, 0.483, 0.7279], ["O", 0.9906, 0.9811, 0.617], ["O", 0.7956, 0.7884, 0.9148], ["O", 0.514, 0.029, 0.6124], ["O", 0.67, 0.8291, 0.614], ["O", 0.3936, 0.3478, 0.8171], ["O", 0.9798, 0.3988, 0.6666], ["Ge", 0.812, 0.343, 0.6846], ["O", 0.3536, 0.6964, 0.9665], ["Ge", 0.821, 0.0935, 0.7169], ["Ge", 0.5471, 0.4042, 0.873], ["Ge", 0.649, 0.2188, 0.8355], ["N", 0.675, 0.8957, 0.7186], ["O", 0.7525, 0.5762, 0.7589], ["N", 0.0924, 0.5803, 0.8291], ["O", 0.9014, 0.6871, 0.8109], ["Ge", 0.8609, 0.8117, 0.64], ["O", 0.2579, 0.3814, 0.7173], ["O", 0.4994, 0.4602, 0.9633], ["Sc", 0.8404, 0.173, 0.8897], ["Ge", 0.069, 0.4051, 0.9395], ["O", 0.2364, 0.2268, 0.7673], ["O", 0.6621, 0.594, 0.8645], ["O", 0.3753, 0.3891, 0.8743], ["Ge", 0.4729, 0.7123, 0.7874], ["O", 0.1678, 0.1205, 0.862], ["O", 0.8339, 0.6749, 0.6157], ["O", 0.4857, 0.6434, 0.9053], ["O", 0.9792, 0.9781, 0.9648], ["Ge", 0.4986, 0.8624, 0.7296], ["Sc", 0.8356, 0.7553, 0.7803], ["Ge", 0.6596, 0.9932, 0.783], ["Ge", 0.9166, 0.5359, 0.8144], ["O", 0.252, 0.5393, 0.862], ["N", 0.838, 0.1711, 0.6196], ["N", 0.6586, 0.3058, 0.9625], ["O", 0.3702, 0.0243, 0.6551], ["O", 0.8369, 0.0784, 0.6767], ["N", 0.4922, 0.2243, 0.8553], ["O", 0.1871, 0.8355, 0.9632], ["Ge", 0.2938, 0.3729, 0.7904], ["O", 0.7741, 0.4068, 0.8364], ["O", 0.3547, 0.0508, 0.7631], ["O", 0.3454, 0.8646, 0.8615], ["O", 0.5107, 0.0079, 0.9666], ["O", 0.0094, 0.8632, 0.662], ["O", 0.3746, 0.6833, 0.7189], ["Ge", 0.6471, 0.6356, 0.9009], ["O", 0.5421, 0.8981, 0.6556], ["O", 0.6757, 0.8278, 0.9657], ["O", 0.8324, 0.6748, 0.9651], ["N", 0.5802, 0.5765, 0.7154], ["Ge", 0.3758, 0.8833, 0.6332], ["N", 0.6567, 0.1495, 0.801], ["Ge", 0.2051, 0.0536, 0.7784], ["O", 0.4858, 0.5024, 0.6154], ["Ge", 0.9901, 0.3467, 0.632], ["O", 0.4086, 0.5608, 0.6626], ["O", 0.6518, 0.3263, 0.6143], ["O", 0.9023, 0.4372, 0.7823], ["Ge", 0.267, 0.2353, 0.7031], ["O", 0.9604, 0.281, 0.8561], ["O", 0.9325, 0.0604, 0.8974], ["Ge", 0.2742, 0.7065, 0.8433], ["Ge", 0.5297, 0.725, 0.6415], ["O", 0.4429, 0.2697, 0.7154], ["O", 0.6587, 0.1091, 0.862], ["O", 0.1505, 0.3461, 0.618], ["Ge", 0.717, 0.0746, 0.6514], ["O", 0.1403, 0.35, 0.8084], ["N", 0.6174, 0.4533, 0.9098], ["O", 0.2004, 0.8611, 0.6162], ["O", 0.1871, 0.0464, 0.7087], ["Ge", 0.4639, 0.1398, 0.7348], ["Ge", 0.7045, 0.7602, 0.7001], ["Ge", 0.5298, 0.2146, 0.6415], ["O", 0.4844, 0.0104, 0.716], ["Ge", 0.7661, 0.2694, 0.7704], ["O", 0.9065, 0.31, 0.9218], ["Ge", 0.5417, 0.3459, 0.9412], ["Ge", 0.2864, 0.019, 0.9383], ["N", 0.0334, 0.9219, 0.764], ["Sc", 0.4778, 0.0357, 0.8874], ["O", 0.1779, 0.3167, 0.9096], ["O", 0.0278, 0.5107, 0.965], ["O", 0.9939, 0.1108, 0.7213], ["O", 0.816, 0.1494, 0.9673], ["N", 0.6993, 0.7527, 0.6616]]}, "definitions": "The barrier for holes is the channel's valence edge less the insulator's, and that for electrons is the insulator's conduction edge less the channel's. By our own rule, the glass's valence edge passes over one filled level for every 20 anions, which in oxides usually puts it 0.2 to 0.7 eV under the highest, and with nitrogen can put it further. Its conduction edge passes over up to as many empty levels that are spread over fewer than ten atoms.", "run_times": ["r²SCAN and HSE06 on the channel's crystal (8 atoms): 8 s on 16 vCPUs (Intel Xeon).", "melt, quench and vibrations of the glass with PET-MAD, 6 runs (111 atoms): 2,089 to 2,262 s each on 4 vCPUs (AMD EPYC).", "r²SCAN relaxation of the glass in the DFT code, 6 runs (111 atoms): 370 to 761 s each on 16 vCPUs (AMD EPYC, Intel Xeon).", "levels of the glass in the DFT code, once with HSE06 and twice with dielectric-dependent PBE0, 6 runs (111 atoms): 310 to 1,553 s each on 16 vCPUs (AMD EPYC, Intel Xeon).", "melt and quench of the insulator on the channel with PET-MAD, 10 runs (290 atoms): 1,181 to 2,045 s each on 16 vCPUs (AMD EPYC).", "r²SCAN relaxation of the stack in the DFT code, 10 runs (386 atoms): 203 to 824 s each on 16 vCPUs (AMD EPYC, Intel Xeon)."]}